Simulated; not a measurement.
{"formula": "Bi2MnSe4", "space_group": "C2/m", "property": "surface energy and band edges", "of": {"face": "(3 1 -2)", "termination": "Se, with Bi at 0.24 Å beneath it as cut"}, "method": {"name": "r²SCAN+rVV10 on a slab, with HSE06 for the band edges that are marked so", "program": "dft", "known_error": "Magnets with a gap are untested, and on ten faces of other crystals ionisation energies were on average 0.8 eV too low in r²SCAN and 0.4 eV off in HSE06, and up to 1.7 and 1.1 too low."}, "notes": ["The slab was started in the crystal's magnetic order, and no other was tried at the face.", "The band edges are the crystal's own, and leave out the face's states in the gap.", "The moments are sizes, for each element's outermost atoms, however deep those lie. Each is within a sphere whose radius is about 0.4 of its atom's shortest bond, so a change in that bond at the face changes the value by that alone.", "The slab's atoms weren't shaken in DFT, so any distortion that orders the orbitals at the face may have been missed. In our tests with a U on six faces whose ions have a choice of orbitals, shaking lowered two surface energies, by 12 and 23%.", "The slab is bare and stoichiometric. A learned potential (PET-OMat) chose its cut and starting positions, from which r²SCAN+rVV10 relaxed it, with its middle held. A reconstruction may have been missed.", "The remaining notes are on the crystal's structure and ground state.", "Without spin–orbit coupling, the gap in r²SCAN+rVV10 of a compound of Pb, Bi or Po can be far wider than the real one, as it is in PbTe and Bi₂Te₃.", "With spin–orbit coupling a gap in r²SCAN+rVV10 is usually too narrow, so it needn't be nearer the real one than the gap without.", "r²SCAN+rVV10 can choose the wrong magnetic order, or give one to a crystal that really has none."], "caution": "Some of these results are doubtful; see the notes after them.", "values": {"surface_energy_J_per_m2": 0.45, "ionisation_energy_eV": 4.8, "electron_affinity_eV": 3.8, "ionisation_energy_hse06_eV": 5.13, "electron_affinity_hse06_eV": 3.67, "gap_at_face_eV": 0.88, "filled_surface_states_above_valence_top_eV": 0.12, "tensile_surface_stress_averaged_over_directions_N_per_m": 0.3, "outer_atoms_move_out_from_slab_middle_A": {"Se": 0.15}, "moment_within_spheres_of_topmost_atoms_μB": {"Mn": 4.3}, "their_moment_within_spheres_in_the_crystal_μB": {"Mn": 4.36}}, "structure": {"cell": {"a": 13.221, "b": 4.057, "c": 15.274, "beta": 115.54}, "sites": [["Bi", "4i", 0.2201, 0, 0.3714], ["Bi", "4i", 0.3518, 0, 0.1398], ["Mn", "2a", 0, 0, 0], ["Mn", "2c", 0, 0, 0.5], ["Se", "4i", 0.0144, 0, 0.1747], ["Se", "4i", 0.1663, 0, 0.6797], ["Se", "4i", 0.3425, 0, 0.9561], ["Se", "4i", 0.4015, 0, 0.557]], "relaxed_in": "r²SCAN+rVV10", "starting_structure": "a calculated one from the Materials Project", "slab": {"atoms": 84, "thickness_A": 17.8, "surface_cell": {"a": 8.98, "b": 13.93, "gamma": 95.6}}}, "ground_state": {"method": "r²SCAN+rVV10", "program": "dft", "energy_above_hull_meV_per_atom": 1, "magnetic_order": "antiferromagnetic"}, "notes_on_the_results": {"notes": ["The surface stress isn't converged with thickness: a thinner slab gives 0.0 N/m.", "The cut breaks 6.4 Bi–Se (2.83 to 3.10 Å) and 3.2 Mn–Se (2.75 to 2.77 Å) bonds per nm², besides 1.6 Bi–Se (3.51 Å) contacts, for the two new faces together.", "The values leave out spin–orbit coupling, which takes the crystal's gap from 1.00 to 0.55 eV, and can move both band edges.", "The remaining notes are on the crystal's structure and ground state.", "The ground state's band edges weren't searched for again with spin–orbit coupling, so its gap with that may be too wide."]}, "run_times": {"this_property": ["The learned potential PET-OMat, first guess at the structure, which DFT may not use (28 atoms): 11 s on 4 vCPUs (AMD EPYC).", "The learned potential PET-OMat, screening and relaxations of candidate slabs, 3 runs (at most 96 atoms): from 64 s (1 face) to 7.7 min (14 faces) on 16 vCPUs (AMD EPYC), summing to 11 min.", "r²SCAN+rVV10 single point, 12 runs (spin-polarised): from 16 s (28 atoms, 18 k-points) to 8.8 min (140 atoms, 8 k-points, cell with vacuum) on 16 vCPUs (AMD EPYC), summing to 25 min.", "r²SCAN+rVV10 relaxation in a fixed cell, 6 runs (spin-polarised, cell with vacuum): from 36 s (28 atoms, 6 k-points, 7 steps) to 8.2 min (140 atoms, 3 k-points, 9 steps) on 16 vCPUs (AMD EPYC), summing to 25 min.", "r²SCAN+rVV10 single point with band energies, 4 runs (spin-polarised): from 17 s (28 atoms, 12 k-points, bands at 1 k-point) to 21 min (140 atoms, 8 k-points, bands at 11 k-points, cell with vacuum) on 16 vCPUs (AMD EPYC), summing to 41 min.", "HSE06 single point with band energies (28 atoms, 12 k-points, bands at 5 k-points, spin-polarised): 96 s on 32 vCPUs (AMD EPYC).", "PBEsol+U single point (28 atoms, 6 k-points, spin-polarised): 16 s on 4 vCPUs (AMD EPYC).", "HSE06 single point, 2 runs (spin-polarised): 8.2 min (28 atoms, 12 k-points) and 1.9 h (56 atoms, 4 k-points, cell with vacuum) on 32 vCPUs (AMD EPYC).", "HSE06 single point (28 atoms, 4 k-points, spin-polarised, cell with vacuum): 38 min on 16 vCPUs (AMD EPYC).", "Together these used 103 vCPU-hours.", "These runs were for 3 cuts of its faces together."]}}